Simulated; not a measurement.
{"formula": "Sc2ZrIr2", "space_group": "P-3m1", "property": "optical response and colour of a metal", "method": {"name": "r²SCAN", "program": "dft", "known_error": "In our tests on 21 metals, its reflectance near 633 nm missed the measured one by 4 percentage points in the median, but by 19 to 28 in copper, TiN and AuAl₂, and in an earlier test by 38 in VN."}, "notes": ["The spectrum is that of independent particles, without local fields or spin–orbit coupling. The free electrons' damping isn't calculated, but taken as 0.1 eV. The transitions between bands are smeared by 0.1 eV, and their lifetimes, which would smooth peaks and dips, are left out.", "A reflectance is a flat surface's at normal incidence, and the colour is that of its mirror reflection in daylight. They and ε are means over polarisations. The film is free-standing and has that mean ε, and the sunlight is AM1.5G. The sphere is far smaller than the wavelength, and a value for a range is a mean over photon energy.", "The lowest plasmon is taken as the first energy at which ε₁ rises through zero with an ε₂ under 2, or under 5 if that zero is sharp. The strongest peak of energy loss can lie far higher. Over 8 eV ε₁ often grazes zero, so the plasmon can be many eV wide, and another zero could have counted. Its energy hasn't been tested against measurement."], "structure": {"cell": {"a": 4.496, "c": 5.686}, "sites": [["Sc", "2d", "1/3", "2/3", 0.3467], ["Zr", "1a", 0, 0, 0], ["Ir", "2d", "1/3", "2/3", 0.8391]], "relaxed_in": "r²SCAN", "starting_structure": "a calculated one from the Alexandria database"}, "values": {"unscreened_plasma_energy_of_free_electrons_eV": 4.36, "polarisation_of_plasmon_and_onset": "none, as they are those of the mean ε", "lowest_plasmon_eV": 12.79, "interband_onset_eV": null, "reflectance_percent": {"450 nm": 50, "550 nm": 53, "633 nm": 52, "650 nm": 51}, "permittivity_at_633_nm": {"ε1": 12, "ε2": 24}, "interband_ε2": {"0.5 eV": 21, "0.75 eV": 14, "1 eV": 13, "1.25 eV": 13, "1.5 eV": 12, "2 eV": 25, "3 eV": 12, "5 eV": 13}, "colour_CIELAB": {"L*": 78, "a*": -2, "b*": 3, "C*": 4}, "sunlight_absorbed_by_an_opaque_piece_percent": 50, "daylight_through_a_10_nm_film_percent": 19, "width_of_hyperbolic_range_eV": 0.0, "absorption_of_a_small_sphere_in_water_um2_per_um3": {"400 to 700 nm": 13, "700 to 1350 nm": 6.1}, "mean_interband_ε2_from_800_to_2500_nm": 14}, "ground_state": {"method": "r²SCAN", "program": "dft", "energy_above_hull_meV_per_atom": 37, "magnetic_order": "none"}, "notes_on_the_results": {"notes": ["The mean ε₁ first rises through zero at 1.00 eV, but with an ε₂ of 15 that is too damped to count as a plasmon. The lowest zero that is sharp, or has little loss, is the plasmon at 12.79 eV.", "Up to 8 eV, the mean ε₂ of the transitions between bands has local peaks of 25 at 2.0 eV and 17 at 4.4 eV. It is already over 1 at 0.3 eV, the lowest energy that is looked at, so no onset is given. A clear window, in which it stays under 1 just above the plasmon, is looked for only where the plasmon lies under 5 eV.", "At 633 nm, by axis, ε is 11 + 30i across c and 14 + 13i along c. Depending on the polarisation, it reflects 56% across c and 42% along c, a contrast of 14 points.", "Between 0.5 and 5 eV, a small sphere of it in water absorbs with its most prominent peak at 3.12 eV, where its cross-section for each volume is 24 μm² per μm³ and ε is −0.27 + 11i for the polarisation that absorbs most. By 5 eV that cross-section has risen further, to 40. The sphere's plasmon needs ε₁ near −3.5 and a small ε₂.", "From 2.38 eV to 3.13 eV, ε₁ is negative for one polarisation and positive for another, and that is the widest of several such stretches. But to count as hyperbolic it has to be larger in size than ε₂ in both, and no such range is 0.05 eV wide. Within that stretch it comes nearest at 2.84 eV, where ε is −2.4 + 15i across c and 4.6 + 12i along c."]}, "run_times": {"this_property": ["r²SCAN single point with independent-particle optics (5 atoms, 800 k-points, 90 bands, k·p interpolation between the k-points): 46 s on 4 vCPUs (AMD EPYC)."]}}